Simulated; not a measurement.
{"formula": "Sc2CoP", "space_group": "Amm2", "property": "orbital make-up of the electronic states", "method": {"name": "r²SCAN, with Löwdin's projections of the states", "program": "our DFT code", "known_error": "In our tests on 61 crystals, our DFT code and VASP agreed within 0.05 eV on a centre and 1 point on a share nine times in ten, but another choice of orbitals often changes a share by 10 to 60% of itself, and typically moves a centre by 0.1 eV, or by 0.3 for an early metal's d and 0.7 for a metal's p."}, "notes": ["Our DFT code projects the states on free atoms' orbitals, made orthogonal by Löwdin's method, and our own script averages over energy, so counts and shares are approximate.", "A shell's centre is the mean energy of the middle 80% of its filled states, over all its element's atoms, and its marks are the means around their 10% and 90% points. Its count includes its share of the bonds, so a formally empty shell has one too.", "Energies are from the Fermi level, and states are counted down to −12 eV, or −17 for Sc 3d and P 3p. A shell may have gaps between its marks, so its centre is a mean and needn't be a level. Weight in a distant band can pull a mark far out, and the centre too.", "Densities of states are of both spins, and are converged to about 5%, except beside narrow peaks and in dips. Those at the Fermi level are averaged over about 0.1 eV, so beside a steep edge they take in its tail.", "The rest of the states lies in shells that aren't named, such as most elements' outer s, or in no orbital, as between the atoms. Most metals' empty p shells aren't projected on, so their neighbours' counts and shares take in part of that weight.", "The d shell of Sc is wide enough to take in part of the neighbours' states, so its weight in the filled states and at the Fermi level can be too high.", "The remaining notes are on the crystal's structure and ground state.", "r²SCAN puts the magnetic metals Cr, Fe and Co too low in energy beside many of their compounds, so one that has been made can seem unstable, most of all where that element is among its competing phases.", "r²SCAN can give a metal moments that are too large, or that the real one lacks, and can choose the wrong order."], "values": {"filled_shells": {"Sc 3d": {"electrons_per_atom": 1.9, "centre_eV": -2.13, "lower_mark_eV": -5.9, "upper_mark_eV": -0.5}, "Co 3d": {"electrons_per_atom": 7.9, "centre_eV": -2.03, "lower_mark_eV": -3.6, "upper_mark_eV": -0.9}, "P 3p": {"electrons_per_atom": 4.1, "centre_eV": -3.97, "lower_mark_eV": -5.5, "upper_mark_eV": -1.3}}, "states_at_the_fermi_level_per_eV_per_atom": 0.44, "mean_states_per_eV_per_atom_in_ranges_from_the_fermi_level": {"−1.5 to 0 eV": 0.87, "−0.3 to 0 eV": 0.41, "0 to 0.3 eV": 0.42, "0 to 1.5 eV": 0.79}, "shares_at_the_fermi_level_percent": {"Sc 3d": 47, "Co 3d": 31, "P 3p": 4, "the rest": 18}, "states_at_the_fermi_level_per_eV_per_atom_of_its_element": {"Sc 3d": 0.41, "Co 3d": 0.55, "P 3p": 0.077}}, "structure": {"cell": {"a": 3.794, "b": 3.593, "c": 9.815}, "sites": [["Sc", "2a", 0, 0, 0], ["Sc", "2b", 0.5, 0, 0.2828], ["Co", "2a", 0, 0, 0.7156], ["P", "2b", 0.5, 0, 0.5693]], "relaxed_in": "r²SCAN", "starting_structure": "a calculated one from the Alexandria database"}, "ground_state": {"method": "r²SCAN", "program": "our DFT code", "energy_above_hull_meV_per_atom": 36, "magnetic_order": "antiferromagnetic"}, "notes_on_the_results": {"notes": ["Within 1.5 eV of the Fermi level the density of states, per eV and atom and averaged over about 0.1 eV, is highest (1.58) at −1.15 eV. It stays above half of that from −2.73 to −0.68 eV, which reaches beyond those 1.5 eV. Within 1.5 eV of the Fermi level it is lowest (0.39) at +0.25 eV."]}, "run_times": {"this_property": ["Our DFT code, r²SCAN single point with density of states (8 atoms, 360 k-points, 2,142-point k-mesh for the density of states, spin-polarised): 71 s on 16 vCPUs (AMD EPYC)."]}}